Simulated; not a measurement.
{"defect": "a dangling bond on In, backed by two As and two O", "passivant": "Si in place of the In", "place": "1.0 Å into the InAs from interface 1, the upper cation-terminated (001) face of InAs under Al₂O₃", "stack": "Al₂O₃ on In-terminated InAs(001)", "series": ["one dangling bond's passivants (at H100, a dangling bond on In, backed by two As and two O) in a stack of Al₂O₃ on In-terminated InAs(001), by the passivant", "Si in place of the In on the dangling bonds in a stack of Al₂O₃ on In-terminated InAs(001)"], "model": "The clean cell has 256 atoms and is 12.2 × 12.2 Å in the plane. It repeats 16 Å of InAs and 13 Å of amorphous Al₂O₃, with no vacuum. The cell is a periodic stack of 16 Å of InAs(001), at its own r²SCAN lattice in the plane, and 13 Å of amorphous Al₂O₃, of about 3.2 g/cm³. The channel's two faces have 34 In–O and 2 In–H bonds. The film has just enough oxygen to close every shell. The learned potentials NEP89 and PET-MAD melted the film and cooled it over about 140 ps, with restraints that kept the faces' chosen bonds, the layers and a small dipole, and kept it from crystallising. It was chosen from several such quenches for a clean gap and a weak field in the channel, in r²SCAN. r²SCAN made and undid 24 defects in it, to let it settle, and relaxed its atoms and its period. A real interface has many local structures, and this is only one model.", "method": "Plane-wave PAW DFT in our DFT code, with waves that fade out about a cutoff of 510 eV and end at 561, the one k-point (¼, ¼, ¼) and 0.01 eV of Gaussian smearing. The meta-GGA r²SCAN and the screened hybrid HSE06 each relaxed all the atoms, at a fixed lattice. The learned potential PET-MAD, which knows no charge, relaxed 11 starts of the bare defect and 50 with the passivant, and proposed their forms. Rough neutral single points, and then the relaxed states' orbitals, suggested which charges could be stable with the Fermi level between about -1.6 and 2.5 eV on HSE06's scale below. No charge past ±4 was tried, nor past ±2 in a cell that differs from the clean one only by an O atom or an added H. r²SCAN relaxed the likeliest forms, and any that were built by rule, with the charge +1 or 0 when bare and +4, +3, +2, +1 or 0 with the passivant. HSE06 relaxed the lowest of them, and further starts. Each charge's lowest state was then solved again with a free spin and a search for lower electronic states. A charge counts only if it stays at the defect, and its periodic images are removed by this study's own solution of Komsa and Pasquarello's model for layered dielectrics. The single points are only of the charges that HSE06 holds. So small a cell can't show a shallow level. A layer's band edges are calculated apart, in the same functional on a k-mesh, and lined up by the potential at its inner atoms. They are the bulk material's, and lack a thin layer's confinement, though a monolayer's are those of the lone sheet. A crystal's have r²SCAN's shift from spin–orbit coupling, which nothing else has, and a glass's lie in the tails of its bands. No energy has vibrations or temperature.", "known_errors": "Against 10 measured activation energies of H₂'s reaction with dangling bonds and of the H's loss, with zero-point terms, HSE06 was 0.35 eV off on average (16% of their size). That missed our marks, but beat predicting no change between like cases. The others' mean misses were: HISS 0.36 eV (17%), r²SCAN 0.39 eV (18%). At the Si and Ge of a channel, its barriers counted from H₂ in the gas were on average 0.33 eV too low (21%), and its energies to free an H atom 0.48 eV too high (18%). Some of the measured barriers count from H₂ dissolved in the oxide, which could move that first error by 0.1 eV (6%) either way. Those are all in Si, SiGe, SiC or SiO₂, and no other material's, passivant's or step's energy was checked. r²SCAN's anharmonic X–H stretches were on average 2.6% from 12 measured ones, some of them on free surfaces. That failed our check, as it did no better between like cases than predicting no change. Against 10 measured levels of dangling bonds at Si and SiC under SiO₂, HSE06 was 0.58 eV off on average (28% of the gap). That failed our check, as it did no better between like cases than predicting no change. On Si its +1/0 levels were on average 0.31 eV too low (28%), and its 0/−1 levels 0.13 eV too high (12%). On SiC those of a C adatom over a second-layer C, which may not be the measured centre, were 2.01 eV too high (62%). Against 46 measured levels of main-group defects in bulk crystals, placed in the middle of such stacks' channels, HSE06 gave a value for 43, and was 0.13 eV off on average (7% of the gap). That missed our marks, but beat predicting no change between like cases. Against 24 measured levels of transition metals placed likewise, HSE06 was 0.18 eV off on average (13% of the gap). That passed our check. Against 9 measured levels in insulators, which are less surely assigned, HSE06 gave a value for 7, and was 0.54 eV off on average (8% of the insulator's calculated gap), mostly too low. That missed our marks, but beat predicting no change between like cases. Against 36 measured valence offsets at insulators, HSE06 was 0.73 eV off on average (36% of their size), mostly too low. That missed our marks, but beat predicting no change between like cases. HSE06's isotropic hyperfine couplings were a median of 22% from 9 measured ones. That missed our marks, but beat predicting no change between like cases. This stack's HSE06 barrier for holes from InAs into amorphous Al₂O₃, as a mean over its interfaces, is 0.59 eV (22%) under the median of 2 laboratories' measurements. This stack's HSE06 barrier for electrons from the valence edge of InAs into amorphous Al₂O₃, as a mean over its interfaces, is 0.10 eV (3%) under the median of 2 laboratories' measurements. A 4×4 k-mesh moved r²SCAN's formation energies of seven defects by up to 0.03 eV (about 1%) in a stack on Si that is 12 Å wide, and a Si vacancy's by 0.18 eV (about 5%) in one of 11 Å. The search for forms had one round unless the method says two, and it can miss a lower one, above all in a glass. After one round, a harder search put some charge over 0.1 eV lower in r²SCAN in 18 of 70 random defects, by 0.55 eV on average (19% of those formation energies) and up to 1.3. After two, a third round did so in 8 of 50 others, by 0.47 eV on average (23% of those formation energies) and up to 1.0. A state with fewer than two unpaired electrons had our DFT code's light search for lower electronic states, and its standard one lowered none of 180 such states. In 139 defects, VASP's r²SCAN levels on the same structures differed by 0.02 eV on average (0.8% of the first layer's HSE06 gap). In 73 cases drawn at random, a wider search from another seed found a passivated form over 0.1 eV lower in r²SCAN for 21, by up to 3.44 eV (74% of its binding energy). In 69 cases, VASP's r²SCAN binding energy on the same structures differed by 0.03 eV on average (0.5%).", "notes": ["Where a charge has rebonded, that goes into its binding and reaction energies too.", "Bare: None of the other charges that were tried gave HSE06 a deep level in that range. This cell can't show a shallow level.", "With the passivant: In HSE06's charge 0 every held start rebonded, so that the defect left the site at which it was made, or spread into the glass. A level to a charge that stayed includes that rearrangement, which needn't be undone when the carrier returns.", "With the passivant: At a level outside the gap of InAs, one of the two charges would in time give its carrier to those bands. It stays at the defect here, since this thin cell's gap is wider or its own atoms hold it."], "conventions": "Edges, levels and orbitals count from each functional's own valence edge of InAs, where that layer comes nearest to the bare defect. A built-in field makes that edge vary with depth, which moves any energy that changes the charge. A binding energy is what it takes to remove the passivant, and a reaction energy is negative where passivation gives energy off. A solid element has its r²SCAN structure, a dense k-mesh, and no spin unless it's Cr, Mn, Fe, Co or Ni. A hybrid's energy for a metal is a doubtful zero, as the program often warned there of an unstable state, and its search lowered Co and Ni by 0.1 to 0.3 eV an atom. An energy at an edge or at mid-gap has the Fermi level there in InAs, and each defect in its lowest held charge. Atoms keep their numbers in the clean stack, added ones follow those, and z runs across the layers. Each near atom is at its periodic image nearest the defect, so a bond may cross the cell's edge. An IAO charge is an atom's charge in our DFT code's intrinsic atomic orbitals.", "band_edges_eV": {"HSE06": {"InAs": {"valence": 0.0, "conduction": 0.25}, "amorphous Al₂O₃": {"valence": -2.34, "conduction": 3.1}}, "HISS": {"InAs": {"valence": 0.0, "conduction": 0.55}, "amorphous Al₂O₃": {"valence": -2.86, "conduction": 3.65}}, "TASK": {"InAs": {"valence": 0.0, "conduction": 0.57}, "amorphous Al₂O₃": {"valence": -1.87, "conduction": 4.25}}, "r²SCAN": {"InAs": {"valence": 0.0, "conduction": -0.02}, "amorphous Al₂O₃": {"valence": -1.74, "conduction": 2.64}}}, "reaction_energy_at_mid-gap_eV": {"exchanging atoms with Si and tetragonal In": {"HSE06": -0.15, "HISS": 0.0}}, "effect on the gap of InAs": {"bare, it has the charge +1 across the gap, as a fixed charge or an ionised donor; with the passivant, it has the charge +2 across the gap, as a fixed charge or an ionised donor": ["HSE06", "HISS", "TASK"]}, "lowest_held_charges_as_the_Fermi_level_rises_through_that_gap": {"bare": {"HSE06": ["+1"], "HISS": ["+1"], "TASK": ["+1"]}, "passivated": {"HSE06": ["+2"], "HISS": ["+2"], "TASK": ["+2"], "r²SCAN": ["+2"]}}, "charge_transition_levels_eV": {"bare": "No deep level was found.", "passivated": {"+2/+1, which are never the lowest together in HSE06": {"HSE06": 1.04, "HISS": 1.21, "TASK": 1.06, "r²SCAN": 0.78}, "+2/0": {"HSE06": 0.71, "HISS": 0.88, "TASK": 0.68, "r²SCAN": 0.51}, "+1/0, which are never the lowest together in HSE06": {"HSE06": 0.38, "HISS": 0.54, "TASK": 0.31, "r²SCAN": 0.25}}}, "agreement_of_the_functionals": {"all_give_the_reaction_with_the_elements_one_sign": true}, "bare_at_mid-gap_in_HSE06": [{"charge": "+1", "net_spin_moment_mu_B": 0, "atoms": [{"atom": "In88", "bonds_angstrom": {"O91": 2.162, "O227": 2.255, "As79": 2.569, "As80": 2.622}, "bond_angles_degrees": [78.3, 89.5, 93.9, 121.9, 135.5, 136.9], "iao_charge": 0.77, "iao_charge_in_the_clean_stack": 0.64}, {"atom": "In84", "bonds_angstrom": {"O92": 2.093, "O96": 2.282, "As75": 2.567, "As76": 2.695}, "bond_angles_degrees": [88.0, 92.6, 100.4, 113.2, 124.1, 138.6], "iao_charge": 0.8, "iao_charge_in_the_clean_stack": 0.85}, {"atom": "O167", "bonds_angstrom": {"Al185": 1.745, "Al192": 1.784, "In87": 2.342}, "bond_angles_degrees": [92.3, 96.2, 171.4], "iao_charge": -0.91, "iao_charge_in_the_clean_stack": -0.9}, {"atom": "O198", "bonds_angstrom": {"Al142": 1.736, "Al217": 1.777, "Al156": 2.016}, "bond_angles_degrees": [92.7, 107.0, 129.3], "iao_charge": -0.9, "iao_charge_in_the_clean_stack": -0.89}, {"atom": "Al232", "bonds_angstrom": {"O150": 1.822, "O141": 1.852, "O125": 1.898, "O218": 1.945, "O129": 2.091}, "iao_charge": 1.33, "iao_charge_in_the_clean_stack": 1.3}], "new_bonds_angstrom": {"In87–O167": 2.34, "Al156–O198": 2.02, "O186–Al255": 2.2}, "broken_bonds_angstrom": {"In84–O167": 3.15, "O198–Al232": 2.85}, "largest_move_of_a_host_atom_angstrom": {"within 5 Å": 0.64, "beyond": 0.71}, "included_correction_for_periodic_images_eV": 0.06}], "passivated_in_HSE06": [{"charge": "+2", "net_spin_moment_mu_B": 0, "atoms": [{"atom": "Si257", "bonds_angstrom": {"O227": 1.663, "O91": 1.692, "As79": 2.387, "As80": 2.527}, "bond_angles_degrees": [87.8, 93.1, 99.6, 107.2, 137.8, 138.7], "iao_charge": 1.14}, {"atom": "O198", "bonds_angstrom": {"Al142": 1.733, "Al217": 1.767, "Al156": 2.013}, "bond_angles_degrees": [92.8, 108.7, 128.2], "iao_charge": -0.89, "iao_charge_in_the_clean_stack": -0.89}, {"atom": "Al232", "bonds_angstrom": {"O150": 1.82, "O141": 1.859, "O125": 1.893, "O218": 1.924, "O129": 2.087}, "iao_charge": 1.33, "iao_charge_in_the_clean_stack": 1.3}, {"atom": "Al200", "bonds_angstrom": {"O148": 1.719, "O99": 1.73, "O126": 1.815, "O228": 1.82}, "bond_angles_degrees": [91.0, 105.2, 107.4, 112.0, 112.3, 125.5], "iao_charge": 1.35, "iao_charge_in_the_clean_stack": 1.26}, {"atom": "O227", "bonds_angstrom": {"Si257": 1.663, "Al188": 1.809, "Al151": 2.286}, "bond_angles_degrees": [81.9, 82.6, 140.5], "iao_charge": -0.88, "iao_charge_in_the_clean_stack": -0.91}], "new_bonds_angstrom": {"As79–Si257": 2.39, "As80–Si257": 2.53, "O91–Si257": 1.69, "Al156–O198": 2.01, "O186–Al255": 2.22, "Al200–O228": 1.82, "O227–Si257": 1.66}, "broken_bonds_angstrom": {"O198–Al232": 2.87, "Al200–O227": 2.85}, "largest_move_of_a_host_atom_angstrom": {"within 5 Å": 0.89, "beyond": 0.56}, "included_correction_for_periodic_images_eV": 0.27, "near_atoms_angstrom": {"O91": [0.59, 0.12, 0.45], "Si257": [-0.95, -0.24, -0.15], "O227": [-1.68, 0.03, 1.32], "Al151": [0.34, -0.69, 2.12], "As80": [0.1, -2.17, -1.4], "In81": [1.8, 2.02, -0.04], "O126": [-0.61, -2.22, 1.84], "As79": [-2.59, 0.73, -1.59], "O190": [0.19, 0.82, 3.03], "Al188": [-1.57, 1.12, 2.75], "In67": [1.71, -0.84, -3.11], "As75": [3.33, 0.68, -1.66], "O155": [1.63, -1.46, 3.11], "Al200": [-2.36, -2.66, 2.01], "In70": [-1.16, 2.24, -3.23], "O256": [-1.61, 2.84, 2.66], "In83": [1.96, -3.79, -0.17], "O99": [-3.6, -2.3, 0.86], "O148": [-2.83, -2.27, 3.61], "O228": [-1.94, -4.43, 2.04], "O150": [-0.17, -4.42, 6.32], "Al156": [-3.14, 4.7, 7.0], "O141": [2.2, -4.22, 7.7], "O129": [0.72, 5.37, 7.27], "Al217": [-3.29, -4.78, 7.05], "O125": [0.32, -3.11, 8.58], "Al232": [0.49, -4.89, 7.95], "O198": [-2.18, -5.94, 7.8], "O218": [-0.24, -5.61, 9.58], "Al142": [-1.93, 5.98, 9.49]}}, {"charge": "+1", "net_spin_moment_mu_B": 1, "atoms": [{"atom": "Si257", "bonds_angstrom": {"O227": 1.686, "O91": 1.736, "As79": 2.523, "As80": 2.563}, "bond_angles_degrees": [86.0, 91.2, 95.0, 102.9, 129.2, 162.0], "iao_charge": 0.95}, {"atom": "O198", "bonds_angstrom": {"Al142": 1.731, "Al217": 1.766, "Al156": 2.014}, "bond_angles_degrees": [92.9, 108.8, 128.5], "iao_charge": -0.9, "iao_charge_in_the_clean_stack": -0.89}, {"atom": "Al232", "bonds_angstrom": {"O150": 1.818, "O141": 1.857, "O125": 1.895, "O218": 1.926, "O129": 2.08}, "iao_charge": 1.33, "iao_charge_in_the_clean_stack": 1.3}, {"atom": "Al200", "bonds_angstrom": {"O148": 1.725, "O99": 1.728, "O126": 1.802, "O228": 1.82}, "bond_angles_degrees": [91.2, 104.8, 106.0, 111.6, 112.8, 127.1], "iao_charge": 1.36, "iao_charge_in_the_clean_stack": 1.26}, {"atom": "O227", "bonds_angstrom": {"Si257": 1.686, "Al188": 1.796, "Al151": 2.181}, "bond_angles_degrees": [84.1, 86.3, 141.3], "iao_charge": -0.88, "iao_charge_in_the_clean_stack": -0.91}], "new_bonds_angstrom": {"As79–Si257": 2.52, "As80–Si257": 2.56, "O91–Si257": 1.74, "Al151–O227": 2.18, "Al156–O198": 2.01, "O186–Al255": 2.24, "Al200–O228": 1.82, "O227–Si257": 1.69}, "broken_bonds_angstrom": {"O198–Al232": 2.88, "Al200–O227": 3.0}, "largest_move_of_a_host_atom_angstrom": {"within 5 Å": 0.89, "beyond": 0.57}, "hirshfeld_spins": {"Si257": 0.28, "As79": 0.14, "O91": 0.07, "In71": 0.06}, "hyperfine_couplings_MHz": [{"atom": "Si257", "isotope": "Si-29", "isotropic": -648.8, "principal_values": [-700.9, -627.1, -618.3]}, {"atom": "As79", "isotope": "As-75", "isotropic": 551.9, "principal_values": [511.2, 520.6, 623.9]}, {"atom": "In71", "isotope": "In-115", "isotropic": 520.7, "principal_values": [497.5, 502.6, 562.0]}, {"atom": "As60", "isotope": "As-75", "isotropic": 98.1, "principal_values": [88.2, 90.2, 115.7]}], "localised_orbitals": [{"eV": 0.39, "spin": "up", "filling": 1.0, "share_on_the_near_atoms": 0.62, "largest_shares": {"Si257": 0.25, "As79": 0.15, "O91": 0.06, "In71": 0.06}}], "included_correction_for_periodic_images_eV": 0.07}, {"charge": "0", "net_spin_moment_mu_B": 0, "atoms": [{"atom": "Si257", "bonds_angstrom": {"O91": 1.67, "O227": 1.689, "As80": 2.518, "In81": 2.698}, "bond_angles_degrees": [84.3, 85.8, 97.9, 108.7, 121.7, 129.5], "iao_charge": 0.96}, {"atom": "In81", "bonds_angstrom": {"O215": 2.44, "O93": 2.466, "As78": 2.681, "Si257": 2.698, "As75": 2.718}, "iao_charge": 0.56, "iao_charge_in_the_clean_stack": 0.87}, {"atom": "O91", "bonds_angstrom": {"Si257": 1.67, "Al151": 1.745}, "bond_angles_degrees": [95.6], "iao_charge": -0.94, "iao_charge_in_the_clean_stack": -0.86}, {"atom": "In84", "bonds_angstrom": {"O92": 2.09, "O96": 2.232, "As75": 2.589, "As76": 2.72}, "bond_angles_degrees": [86.7, 92.7, 104.9, 107.2, 124.0, 141.4], "iao_charge": 0.83, "iao_charge_in_the_clean_stack": 0.85}, {"atom": "O167", "bonds_angstrom": {"Al185": 1.739, "Al192": 1.761}, "bond_angles_degrees": [177.6], "iao_charge": -0.93, "iao_charge_in_the_clean_stack": -0.9}, {"atom": "O140", "bonds_angstrom": {"Al178": 1.709, "Al176": 1.831, "Al253": 1.857}, "bond_angles_degrees": [94.0, 101.0, 144.9], "iao_charge": -0.93, "iao_charge_in_the_clean_stack": -0.9}, {"atom": "Al224", "bonds_angstrom": {"O149": 1.804, "O131": 1.818, "O230": 1.826, "O208": 1.864, "O235": 2.021}, "iao_charge": 1.34, "iao_charge_in_the_clean_stack": 1.34}, {"atom": "O198", "bonds_angstrom": {"Al142": 1.727, "Al217": 1.762, "Al156": 2.007}, "bond_angles_degrees": [93.7, 110.5, 128.6], "iao_charge": -0.9, "iao_charge_in_the_clean_stack": -0.89}], "new_bonds_angstrom": {"As80–Si257": 2.52, "In81–O215": 2.44, "In81–Si257": 2.7, "O91–Si257": 1.67, "Al151–O227": 2.08, "Al156–O198": 2.01, "Al200–O228": 1.83, "Al224–O235": 2.02, "O227–Si257": 1.69}, "broken_bonds_angstrom": {"In81–O91": 3.07, "In84–O167": 3.03, "O140–Al224": 3.12, "O198–Al232": 2.95, "Al200–O227": 3.14}, "largest_move_of_a_host_atom_angstrom": {"within 5 Å": 0.99, "beyond": 0.8}, "included_correction_for_periodic_images_eV": -0.01}], "higher_forms_with_the_passivant": {"charge +2": {"r²SCAN": [{"eV_higher": 0.08, "net_spin_moment_mu_B": 0, "new_bonds_angstrom": {"As79–Si257": 2.38, "As80–Si257": 2.53, "O91–Si257": 1.7, "Al200–O228": 1.82, "O227–Si257": 1.67}, "broken_bonds_angstrom": {"Al200–O227": 2.85}}]}, "charge +1": {"HSE06": [{"eV_higher": 0.17, "net_spin_moment_mu_B": 1, "new_bonds_angstrom": {"As79–Si257": 2.52, "As80–Si257": 2.52, "In81–O215": 2.37, "In87–O167": 2.29, "O91–Si257": 1.72, "Al116–O129": 1.95, "O227–Si257": 1.8}, "broken_bonds_angstrom": {"In84–O167": 3.24, "O129–Al232": 2.95, "Al179–O189": 2.49}}], "r²SCAN": [{"eV_higher": 0.16, "net_spin_moment_mu_B": 1, "new_bonds_angstrom": {"As79–Si257": 2.51, "As80–Si257": 2.53, "In81–O215": 2.36, "In87–O167": 2.29, "O91–Si257": 1.72, "Al116–O129": 1.96, "O227–Si257": 1.81}, "broken_bonds_angstrom": {"In84–O167": 3.26, "O98–Al214": 2.47, "O129–Al232": 2.92, "Al179–O189": 2.57}}]}, "charge 0": {"r²SCAN": [{"eV_higher": 0.28, "net_spin_moment_mu_B": 0, "new_bonds_angstrom": {"As80–Si257": 2.59, "In81–Si257": 2.7, "In87–O167": 2.42, "O91–Si257": 1.69, "Al151–O227": 2.11, "Al200–O228": 1.83, "O227–Si257": 1.7}, "broken_bonds_angstrom": {"In81–O91": 2.8, "In84–O167": 3.06, "Al200–O227": 3.06}}, {"eV_higher": 0.58, "net_spin_moment_mu_B": 0, "new_bonds_angstrom": {"As79–Si257": 2.71, "As80–Si257": 2.6, "In81–Si257": 2.75, "In87–O167": 2.31, "O91–Si257": 1.7, "O227–Si257": 1.83}, "broken_bonds_angstrom": {"In81–O91": 2.69, "In84–O167": 3.28}}]}}, "charges_tried_and_not_held_with_the_passivant": {"r²SCAN": {"+4": "a hole lay in the stack's own filled states, wholly or in part", "+3": "a hole lay in the stack's own filled states, wholly or in part"}}, "run_times": ["r²SCAN relaxation in our DFT code, 4 runs (255 to 256 atoms): 126 to 696 s each on 16 vCPUs (AMD EPYC, Intel Xeon).", "search of the defect's forms with the learned potential PET-MAD, 3 runs (255 atoms): 162 to 464 s each on 16 vCPUs (AMD EPYC, Intel Xeon).", "r²SCAN single point with a search for lower states in our DFT code (256 atoms): 169 s on 32 vCPUs (Intel Xeon).", "r²SCAN rough single points on the proposed forms in our DFT code, 6 runs (255 atoms): 51 to 803 s each on 16 vCPUs (AMD EPYC, AMD EPYC 9755, Intel Xeon).", "HSE06 relaxation in our DFT code, 5 runs (255 to 256 atoms): 26 to 48 s each on one H100.", "HSE06 single point with a search for lower states in our DFT code (256 atoms): 52 s on one H200.", "HSE06 relaxation in our DFT code, 3 runs (255 atoms): 342 to 1,301 s each on 32 vCPUs (AMD EPYC, Intel Xeon).", "HSE06 single point with a search for lower states in our DFT code (255 atoms): 1,374 s on 32 vCPUs (AMD EPYC).", "HISS single point with a search for lower states in our DFT code (255 atoms): 1,098 s on 32 vCPUs (AMD EPYC).", "HISS single point with a search for lower states in our DFT code (256 atoms): 79 s on one H200.", "TASK single point with a search for lower states in our DFT code, 2 runs (255 to 256 atoms): 122 to 172 s each on 32 vCPUs (AMD EPYC).", "r²SCAN relaxation in our DFT code, 17 runs (255 to 256 atoms): 14 to 104 s each on one H100.", "r²SCAN single point with a search for lower states in our DFT code, 5 runs (255 atoms): 14 to 19 s each on one H100.", "HSE06 single point with a search for lower states in our DFT code, 3 runs (255 atoms): 51 to 74 s each on one H100.", "HISS single point with a search for lower states in our DFT code, 3 runs (255 atoms): 73 to 104 s each on one H100.", "TASK single point with a search for lower states in our DFT code, 3 runs (255 atoms): 21 to 25 s each on one H100."]}